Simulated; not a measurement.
{"formula": "AgNO2", "space_group": "Imm2", "property": "electronic permittivity and Born charges", "method": {"name": "HSE06 perturbation theory, with the ions held, on the structure from r²SCAN+rVV10", "program": "dft", "known_error": "In our tests of HSE06 on 19 crystals without moments, the electronic permittivity was typically 2% from the measured one, and at worst 35% too low."}, "notes": ["The indices and the reflectance, at normal incidence, hold well below the gap and above the vibrations, and the polarisability is by Clausius and Mossotti's relation. A single permittivity is a mean over directions, and the single index and the reflectance follow from the mean electronic permittivity. The principal indices are listed lowest first, and the birefringence is their spread.", "Tensors have x along a and y in the plane of a and b, and a Born tensor is that of the atom at its site's listed position, with a row for each direction of the field.", "The structure's stability wasn't tested in HSE06.", "The remaining notes are on the crystal's structure and ground state.", "r²SCAN+rVV10 puts Cu's and Ag's filled d levels too high, so such a compound's gap is typically 0.8 to 1.5 eV too narrow, and can close."], "caution": "Some of these results are doubtful; see the notes after them.", "structure": {"cell": {"a": 3.159, "b": 6.336, "c": 5.115}, "sites": [["Ag", "2a", 0, 0, 0], ["N", "2a", 0, 0, 0.4414], ["O", "4d", 0, 0.1662, 0.5738]], "relaxed_in": "r²SCAN+rVV10", "starting_structure": "a measured one from the Crystallography Open Database"}, "values": {"electronic_permittivity": 3.5, "refractive_index": 1.87, "principal_refractive_indices": [1.666, 1.881, 2.047], "birefringence": 0.382, "reflectance_below_the_gap": 0.092, "electronic_polarisability_Å3_per_formula_unit": 5.56, "electronic_permittivity_tensor": [[2.77, 0, 0], [0, 4.19, 0], [0, 0, 3.54]], "born_charges_e": [{"site": "Ag", "mean": 1.23, "tensor": [[1.08, 0, 0], [0, 1.36, 0], [0, 0, 1.24]]}, {"site": "N", "mean": 1.16, "tensor": [[-0.2, 0, 0], [0, 3.16, 0], [0, 0, 0.51]]}, {"site": "O", "mean": -1.19, "tensor": [[-0.44, 0, 0], [0, -2.26, -1.22], [0, 0.06, -0.88]]}]}, "ground_state": {"method": "r²SCAN+rVV10", "program": "dft", "energy_above_hull_meV_per_atom": 103, "magnetic_order": "none"}, "notes_on_the_results": {"notes": ["Where the gap without exact exchange is narrow or closed, as it is here, HSE06's electronic permittivity can be far off.", "The remaining notes are on the crystal's structure and ground state.", "In a separate calculation of its elastic constants at 0 K, a strain lowered the structure's energy, so it came out mechanically unstable. These values are for it undistorted.", "Its volume ends 9% smaller and its cell's a ends 10% shorter than in the measured structure from which it began, which is beyond the usual error.", "The crystal's strongest bonds, judged by their lengths, formed chains before its relaxation, and now form a three-dimensional network."]}, "run_times": {"this_property": ["HSE06 single point (4 atoms, 96 k-points): 9 s on 16 vCPUs (AMD EPYC).", "HSE06 DFPT permittivity and Born charges with their ground state (4 atoms, 96 k-points, 384-point k-mesh for the field's response in a reduced basis, 768-point k-mesh for the sum of the electric susceptibility, 4×4×4 k-mesh for the exact exchange in that response): 8.8 min on 16 vCPUs (AMD EPYC).", "Together these used 2.4 vCPU-hours."]}}